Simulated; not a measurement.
{"formula": "LiBa2ReN4", "space_group": "P2_1/m", "property": "point defect", "of": {"defect": "Mn on Li's site"}, "method": {"name": "HSE06 supercell at one k-point, with the atoms held where r²SCAN left them after a search in PBEsol, and corrected for its size", "program": "VASP 6.6.1, with our DFT code for the band gap and the permittivities, and pydefect 0.10.1 for the correction", "known_error": "Twelve levels of V to Ni in five semiconductors, none an oxide or halide, lay 0.2 eV too near the valence band on average and up to 0.75."}, "notes": ["Charges from +6 to 0 were calculated, in a supercell of 64 atoms whose images lie 10.1 Å apart. There, at one mean-value k-point, away from Γ, VASP relaxed 41 defect structures with PBEsol, and then, with r²SCAN, the best at each charge that the defect held. A relaxation stops, often at its first step in the second functional, once it is predicted to gain under 4 meV more in the first or 8 meV in the second, and that gain is counted. One that runs out of steps may have up to 50 meV left. The size correction (after Kumagai and Oba) uses a static permittivity of 12.5 to 14.1 by axis.", "Only the nearest neighbours are listed, so longer bonds may be left out.", "The remaining notes are on the crystal's structure and ground state.", "The gap in r²SCAN is typically 20 to 30% too narrow, by our tests."], "caution": "Some of these results are doubtful; see the notes after them.", "values": {"host_band_gap_eV": 2.82, "stable_charges": [2, 1, 0], "further_charges_may_be_stable": true, "transition_levels": [{"charges": "+2/+1", "above_valence_band_eV": 0.07, "below_conduction_band_eV": 2.75}, {"charges": "+1/0", "above_valence_band_eV": null, "below_conduction_band_eV": null}]}, "structure": {"cell": {"a": 6.54, "b": 6.002, "c": 7.485, "beta": 109.71}, "sites": [["Li", "2e", 0.15, 0.25, 0.3644], ["Ba", "2e", 0.6912, 0.25, 0.4217], ["Ba", "2e", 0.7647, 0.25, 0.946], ["Re", "2e", 0.2073, 0.25, 0.7861], ["N", "2e", 0.3727, 0.25, 0.0337], ["N", "2e", 0.3793, 0.25, 0.6343], ["N", "4f", 0.032, 0.0077, 0.7347]], "relaxed_in": "r²SCAN", "starting_structure": "a calculated one from the Materials Project"}, "ground_state": {"method": "r²SCAN", "program": "our DFT code", "energy_above_hull_meV_per_atom": 0, "magnetic_order": "none"}, "notes_on_the_results": {"notes": ["VASP then ran HSE06 on five of the defect's structures and on the perfect cell, with the atoms held. Those are the states that were stable in r²SCAN or might become so, with any other spin that lay lowest in PBEsol but that neither of the two could hold, and the hybrid hasn't tested any other charge. The valence-band top is the perfect cell's highest level, moved by r²SCAN's step from its k-point to the true top, and the gap of 2.8 eV is HSE06's by our DFT code. These values leave out spin–orbit coupling, which hardly changes the ground state's gap.", "As the Fermi level rises through the gap, the defect's charge goes from +2 to +1, then 0. (+2/+1) lies 0.07 eV above the valence-band top and 2.75 eV below the conduction-band bottom. (+1/0) isn't settled: at a charge of 0, a further electron may well be held like the one before it, but this method can't show by how much. It isn't known whether the defect can turn negative.", "Counting from the valence-band top, the study from r²SCAN's energies, in the same gap, has (+3/+2) at 0.36 eV; (+2/+1) at 0.48 eV; (+1/0) at 2.63 eV.", "At a charge of +2, with four unpaired electrons and 87% of the atoms' spin on one Mn, it has 4 N at 1.95 to 2.01 Å, where Li had 3 N at 1.94 to 2.07 Å, and lies 0.6 Å off the site, and one N atom has moved 0.7 Å towards the defect's site. At a charge of +1, with five unpaired electrons and 92% of the atoms' spin on one Mn, it has 4 N at 2.03 to 2.22 Å, where Li had 3 N at 1.94 to 2.07 Å, and lies 0.6 Å off the site.", "At a charge of +4 at least one starting structure didn't settle, or rearranged the whole cell, and is left out. Where Mn has a partly filled d or f shell, its levels are less sure, since its structures and spins come from semilocal functionals, and a hybrid too can misplace such a shell. At a charge of +5 a state with three unpaired electrons lay lowest in PBEsol, but had some of its charge in a band. So the one that was kept, with one unpaired electron, may be an excited state, and that charge more stable than it seems. That near the valence-band top, and at so high a charge, (+2/+1) may not lie in the gap at all, given the error of the correction for the cell's size.", "These further numbers aren't settled. A state at a charge of +5 isn't counted, since a carrier is held only weakly or loosely, and a distortion that wasn't calculated might trap it. If it is counted, then by HSE06's own states, at +5, +3, +2, +1 and 0, (+1/0) lies 0.07 eV inside the conduction band, and the uncounted state at a charge of +5 misses being stable by 0.66 eV. The energy of so spread a hole depends on the cell. At its one k-point, the perfect crystal's highest filled level lies 0.05 eV below the valence-band top, and the hole gains up to 0.12 eV by exchange with itself.", "HSE06 often makes so wide a gap too narrow, by a few tenths of an eV or, in the widest, by over 2 eV, so levels may lie further from one edge or both than is given, and one just inside the true gap may be missed."]}, "run_times": {"this_property": ["Our DFT code, r²SCAN single point (16 atoms, 36 k-points): 10 s on 4 vCPUs (AMD EPYC).", "Our DFT code, HSE06 single point with band energies (16 atoms, 36 k-points, bands at 2 k-points): 1.7 min on 16 vCPUs (AMD EPYC).", "Our DFT code, r²SCAN single point with band energies (16 atoms, 80 k-points, bands at 4 k-points): 13 s on 4 vCPUs (AMD EPYC).", "Our DFT code, r²SCAN DFPT Γ-point phonons, permittivity and Born charges with their ground state (16 atoms, 60 k-points, further k-points of its own for the field's response): 42 s on 16 vCPUs (AMD EPYC).", "pydefect, finite-size charge corrections, 43 runs: 2 to 3 s each on 4 vCPUs (Intel Xeon), summing to 89 s.", "Its runs, timed or not, include those on the perfect crystal, and the semilocal search for the defect's structures."]}}